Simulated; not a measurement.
{"formula": "HfPtCu", "space_group": "I4mm", "property": "Bader charges", "method": {"name": "r²SCAN, with Bader's analysis of the density", "program": "our DFT code", "known_error": "In our tests on over 100 crystals, our DFT code's and VASP's mean charges of an element differed by 0.01 e in the median, and by about 0.3 e at most, in perchlorates, where our DFT code's match a calculation with all the electrons."}, "notes": ["A Bader charge is not an oxidation state: in a salt it's usually smaller, and in an alloy it also counts how the atoms share the space.", "Our own script averages the atoms' charges, and gives any maximum of the density on a bond between two like atoms of a non-metal or metalloid to those atoms.", "Electrons between the atoms, as in an electride, count as an atom's unless the density has a maximum there.", "The values leave out spin–orbit coupling."], "structure": {"cell": {"a": 3.411, "c": 8.302}, "sites": [["Hf", "2a", 0, 0, 0], ["Pt", "2a", 0, 0, 0.3389], ["Cu", "2a", 0, 0, 0.6709]], "relaxed_in": "r²SCAN", "starting_structure": "a calculated one from the Open Quantum Materials Database"}, "values": {"mean_charges_e": {"Hf": 1.8, "Pt": -1.47, "Cu": -0.33}, "mean_basin_volumes_Å3": {"Hf": 12.6, "Pt": 21.7, "Cu": 14.0}}, "ground_state": {"method": "r²SCAN", "program": "our DFT code", "energy_above_hull_meV_per_atom": 37, "magnetic_order": "none"}, "notes_on_the_results": {"notes": ["The remaining notes are on the crystal's structure and ground state.", "The crystal lies 37 meV per atom above another structure of this formula, one built by analogy with a form of HfCoCu, in space group Cmcm."]}, "run_times": {"this_property": ["Our DFT code, r²SCAN single point with Bader charges (3 atoms, 4,608 k-points): 30 s on 4 vCPUs (Intel Xeon)."]}}